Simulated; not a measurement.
{"formula": "TbMn2O5", "space_group": "Pbam", "property": "band gap and magnetic moments under pressure", "method": {"name": "r²SCAN+U (U = 1.7 eV on Mn), from cells of slightly less and more volume with the shape and atoms relaxed, at 0 K", "program": "our DFT code", "known_error": "In our tests of r²SCAN on nine mostly stiff crystals without moments, the gap's dE/d ln V was on average 1.0 eV from the measured one and its dE/dP 7 meV per GPa, though a soft crystal's error per GPa can be many times that, and those tests say nothing of a magnet's slopes; none of those tests used our PAW files with 4f in the core."}, "notes": ["With 4f held in the core, the band edges are those of the other electrons, and the real crystal may have a 4f level between them.", "The remaining notes are on the crystal's structure and ground state.", "Tb is calculated as trivalent, with its 4f electrons held in the core, so their moment and levels are left out. Its PAW file is pslibrary's, regenerated with an added f projector that was set by agreement with VASP.", "Tb's filled 4f level can really lie above the anions' bands, and narrow the gap greatly.", "In our tests on oxides, the gap in r²SCAN with a U missed measured ones by 0.5 eV on average, and was about as often too wide as too narrow.", "r²SCAN+U can choose the wrong magnetic order, or give one to a crystal that really has none."], "structure": {"cell": {"a": 7.279, "b": 8.51, "c": 5.69}, "sites": [["Tb", "4g", 0.1375, 0.3285, 0], ["Mn", "4e", 0, 0, 0.255], ["Mn", "4h", 0.0872, 0.6506, 0.5], ["O", "4f", 0, 0.5, 0.2721], ["O", "4g", 0.1622, 0.0553, 0], ["O", "4h", 0.1515, 0.0668, 0.5], ["O", "8i", 0.1043, 0.7939, 0.2433]], "relaxed_in": "r²SCAN+U (U = 1.7 eV on Mn)", "starting_structure": "a calculated one from the Materials Project"}, "values": {"gap_slope_with_pressure_meV_per_GPa": 6.4, "gap_slope_with_log_volume_eV": -1.1, "least_direct_gap_slope_with_log_volume_eV": -1.03, "log_moment_slope_with_log_volume": 0.29, "hydrostatic_bulk_modulus_GPa": 172}, "ground_state": {"method": "r²SCAN+U", "program": "our DFT code", "energy_above_hull_meV_per_atom": 0, "band_gap_eV": 1.77, "magnetic_order_without_4f_moments": "antiferromagnetic"}, "notes_on_the_results": {"notes": ["With 2% less and more volume (steps of 0.02 in ln V), and the shape and atoms relaxed, in the same magnetic order, the pressure changes by +3.56 and −3.30 GPa, which is a bulk modulus of 172 GPa. Each 1% of volume changes a by 0.57%, b by 0.22% and c by 0.21%.", "The r²SCAN+U gap changes by +22 meV when squeezed and by −22 meV when stretched, so dE/d ln V is −1.10 eV and dE/dP is 6.4 meV per GPa.", "The least direct gap changes by +21 meV when squeezed and by −21 meV when stretched, so its dE/d ln V is −1.03 eV and its dE/dP is 6.0 meV per GPa.", "The integral of the spin density's size, which is 0.92 μB per atom, changes by −0.57% when squeezed and by +0.60% when stretched, so d ln m/d ln V is 0.29."]}, "run_times": {"this_property": ["Our DFT code, r²SCAN+U relaxation in a fixed cell, 6 runs (64 atoms, 64 k-points, spin-polarised): from 3.5 min (3 steps) to 7.2 min (6 steps) on 16 vCPUs (AMD EPYC), summing to 31 min.", "Our DFT code, r²SCAN+U single point with band energies, 3 runs (64 atoms, 64 k-points, spin-polarised): from 1.8 min (bands at 28 k-points) to 2.7 min (bands at 26 k-points) on 16 vCPUs (AMD EPYC), summing to 6.5 min.", "Together these used 9.9 vCPU-hours."]}}